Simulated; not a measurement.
{"formula": "CaInF5", "space_group": "C2/c", "property": "band gap under pressure", "method": {"name": "r²SCAN, from cells of slightly less and more volume with the shape and atoms relaxed, at 0 K", "program": "dft", "known_error": "In our tests of r²SCAN on nine mostly stiff crystals without moments, the gap's dE/d ln V was on average 1.0 eV from the measured one and its dE/dP 7 meV per GPa, though a soft crystal's error per GPa can be many times that."}, "notes": ["The remaining notes are on the crystal's structure and ground state.", "The gap of a halide in r²SCAN is typically 25 to 35% too narrow, by our tests."], "values": {"gap_slope_with_pressure_meV_per_GPa": 60.0, "gap_slope_with_log_volume_eV": -4.31, "least_direct_gap_slope_with_log_volume_eV": -4.31, "hydrostatic_bulk_modulus_GPa": 71.8}, "structure": {"cell": {"a": 9.325, "b": 6.735, "c": 7.945, "beta": 115.2}, "sites": [["Ca", "4e", 0, 0.4613, 0.25], ["In", "4a", 0, 0, 0], ["F", "4e", 0, 0.1044, 0.25], ["F", "8f", 0.0122, 0.3052, 0.9661], ["F", "8f", 0.2397, 0.025, 0.6255]], "relaxed_in": "r²SCAN", "starting_structure": "a calculated one, made by putting other elements into a structure from the Materials Project or the Crystallography Open Database and relaxing it with the learned potential PET-OMat"}, "ground_state": {"method": "r²SCAN", "program": "dft", "energy_above_hull_meV_per_atom": 32, "band_gap_eV": 5.95, "magnetic_order": "none"}, "notes_on_the_results": {"notes": ["With 2% less and more volume (steps of 0.02 in ln V), and the shape and atoms relaxed, the pressure changes by +1.48 and −1.40 GPa, which is a bulk modulus of 71.8 GPa. Each 1% of volume changes a by 0.31%, b by 0.34% and c by 0.37%, and the angles too.", "The r²SCAN gap changes by +85 meV when squeezed and by −87 meV when stretched, so dE/d ln V is −4.31 eV and dE/dP is 60.0 meV per GPa.", "The gap stays direct, so the least direct gap has nearly the same slope."]}, "run_times": {"this_property": ["r²SCAN relaxation in a fixed cell, 7 runs (14 atoms, 192 k-points): from 8 s (2 steps) to 29 s (3 steps) on 16 vCPUs (AMD EPYC), summing to 1.8 min.", "r²SCAN single point with band energies, 2 runs (14 atoms, 48 k-points, bands at 56 k-points): 14 s each on 4 vCPUs (AMD EPYC).", "r²SCAN single point with band energies (14 atoms, 45 k-points, bands at 58 k-points): 9 s on 16 vCPUs (AMD EPYC).", "Together these used 33 vCPU-minutes."]}}